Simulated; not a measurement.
{"material": "amorphous SiO₂/largely crystalline HfO₂ with an oxide layer of 50% La and 50% Pa", "family": "dipole layers between amorphous silica and largely crystalline hafnia", "design": {"dopant": "La", "codopant": "Pa", "share": 50}, "added_cations_1e14_per_cm2": {"La": 3.63, "Pa": 3.63}, "method": "Learned potentials made this structure. NEP89 quenched the two films, and PET-MAD relaxed them, and then, with every mass set to 25 u, melted the middle of the stack at 5000 K, held it at 3200 K for 4.5 ps, cooled it to 1400 K in 9 ps and then to 100 K, and relaxed it. r²SCAN at 500 eV (PAW, Γ point, dipole correction) then relaxed it for up to 12 steps, towards 0.12 eV/Å. Atoms tagged 0 stayed where the potentials put them, and those tagged 2 moved as one body. The undoped stacks' and crystalline oxides' values were calculated beforehand in the DFT code, with the same PAW files. A threshold shift is the vacuum step of a blank, which is the same stack with a layer of HfO₂, less this stack's.", "check_against_measurements": "This method missed its check: for six elements, differences between mean shifts were 0.32 V off, where 0.25 was allowed and predicting no change gives 0.44. That supports a large change's direction, and not its size. The other quantities are unchecked. No measured shift was compared for Pa.", "limits": "There is no silicon channel, gate metal or fixed charge, and the layer was put at the interface by hand. The potentials have no explicit long-range electrostatics. PET-MAD's energies favour large dipoles more than r²SCAN's do, so it probably exaggerates differences between layers. The slab's free faces can set its gap. The melt's height is fixed by an assumed volume for each oxide, which the added thickness mostly repeats.", "note": "This is one small glass. Its step scatters from glass to glass by 0.6 to 1.2 V, depending on the layer, so only the mean of many is a prediction. A state's shares are as the DFT code divides it among the atoms, and another division would give other shares.", "zero_of_the_shifts": "The blank only adds HfO₂ to HfO₂, which should shift nothing, yet its vacuum step lies 0.26 ± 0.05 V from that of the stack with no layer, for an unknown cause. So the zero of these shifts is unsure by about that much, and those from the blank were mostly more negative than the measured ones.", "threshold_shift_of_all_cells_V": {"mean": -0.387, "standard_error": 0.07, "cells": 128, "mean_from_the_stack_with_no_layer": -0.122}, "r2SCAN": {"vacuum_step_hafnia_less_silica_eV": -1.793, "slab_gap_eV": 3.04, "highest_filled_state_shares": {"O": 0.92, "Si": 0.01, "Hf": 0.03, "Pa": 0.0, "La": 0.03}, "lowest_empty_state_shares": {"O": 0.12, "Si": 0.0, "Hf": 0.02, "Pa": 0.86, "La": 0.0}, "threshold_shift_V": 0.703, "largest_force_left_eV_per_angstrom": 0.118, "dopants": {"La": {"effective_coordination_number": 4.93, "oxygen_bond_angstrom": 2.424, "share_of_its_oxygens_on_Si": 0.33, "share_of_its_oxygens_on_Hf": 0.43}, "Pa": {"effective_coordination_number": 5.93, "oxygen_bond_angstrom": 2.198, "share_of_its_oxygens_on_Si": 0.1, "share_of_its_oxygens_on_Hf": 0.55}}, "Si_O_Si_bridges": 45, "oxygens_on_one_Si": 6, "O_O_bonds": 0}, "structure_from_the_learned_potentials": {"cell_angstrom": [10.5, 10.5, 30.0], "elements": "O O O Si O O Si Si O O O O O O Si O O Si Si O O O Si O O Si Si Si Si O O O Si Si O O O O O O O O O Si O Si O O O O O O Si Si Si O Si O Si O Si O O Si O Si Si O O O O O O O Hf Hf O O O Hf O O O Hf O Hf Hf O O O O Hf O Hf O O Hf O Hf O Hf O O Hf O Hf O O O O O O Hf O O O O Hf Hf Hf O O O O O Hf O Hf O O O Hf Hf Hf O O Hf O Hf O O O O O O O Pa O O La O O Pa O O O La Pa La O O La Pa O O O O O", "tags": "010101000100110001111001111100000010100001110011001100111000000011110011212111122111122221111111211112222122122221112211222111121211211221221121111111111111111111111111", "positions_angstrom": [[1.491, 1.993, 9.036], [2.224, 4.316, 10.332], [9.067, 2.102, 5.531], [3.402, 9.544, 11.521], [9.126, 8.83, 7.688], [3.816, 5.6, 12.059], [10.117, 4.784, 8.412], [3.852, 3.66, 6.7], [1.049, 8.034, 7.755], [4.348, 8.676, 10.533], [8.272, 7.332, 5.688], [5.706, 0.946, 8.258], [7.275, 4.235, 11.764], [0.461, 10.187, 8.755], [5.2, 6.271, 7.314], [8.322, 10.027, 5.493], [3.523, 3.583, 8.26], [0.992, 0.636, 9.907], [2.505, 5.704, 11.131], [1.095, 5.849, 11.969], [8.693, 9.333, 12.092], [2.605, 4.09, 5.787], [10.39, 8.672, 8.691], [3.627, 2.176, 10.581], [9.168, 6.648, 11.957], [7.054, 2.676, 11.483], [8.69, 0.28, 11.336], [10.055, 5.281, 11.579], [1.323, 4.971, 6.162], [8.034, 4.657, 5.884], [4.728, 7.453, 6.308], [4.507, 6.543, 8.762], [7.152, 0.854, 9.009], [3.943, 8.838, 6.604], [2.454, 6.996, 10.102], [4.949, 4.838, 6.61], [9.99, 4.871, 10.005], [9.481, 3.463, 7.708], [6.614, 1.457, 5.812], [8.233, 0.871, 7.79], [0.058, 4.29, 5.422], [7.722, 10.306, 10.077], [9.047, 6.203, 15.154], [3.677, 7.776, 9.368], [1.112, 4.947, 7.79], [1.286, 8.006, 6.142], [7.079, 2.254, 9.901], [5.591, 2.505, 12.244], [4.82, 10.1, 6.177], [6.773, 6.34, 7.575], [9.839, 4.14, 12.637], [10.154, 8.128, 10.165], [9.26, 3.594, 6.091], [5.319, 1.043, 6.667], [2.718, 3.017, 9.533], [3.207, 2.182, 13.303], [4.149, 1.792, 12.076], [9.29, 6.03, 7.773], [9.034, 8.709, 6.064], [0.013, 8.662, 5.414], [8.076, 6.075, 6.691], [2.578, 8.879, 5.754], [1.52, 6.485, 5.665], [8.101, 0.973, 6.167], [2.981, 8.449, 12.67], [1.7, 8.529, 13.731], [9.751, 8.147, 11.742], [0.424, 8.576, 12.751], [3.565, 8.89, 8.183], [4.25, 2.17, 6.271], [2.148, 10.321, 10.78], [8.011, 1.497, 12.167], [6.725, 5.478, 23.879], [4.292, 0.556, 16.132], [4.013, 5.715, 23.979], [3.565, 9.237, 19.854], [7.389, 1.471, 16.594], [3.795, 6.597, 16.279], [6.464, 7.53, 14.138], [4.13, 1.812, 24.019], [8.037, 0.363, 24.021], [1.526, 7.316, 14.774], [0.636, 4.733, 16.692], [6.137, 7.515, 18.523], [3.05, 3.567, 15.71], [6.794, 7.405, 23.193], [1.231, 3.671, 22.41], [5.091, 7.428, 24.412], [10.311, 3.595, 23.998], [0.687, 2.225, 14.64], [9.538, 8.423, 16.894], [6.43, 3.735, 19.086], [10.127, 7.515, 20.736], [1.022, 0.479, 18.531], [8.089, 1.369, 21.672], [1.972, 9.133, 18.663], [9.387, 9.186, 23.814], [2.278, 6.604, 21.026], [8.801, 8.8, 20.172], [6.546, 9.5, 16.055], [9.075, 1.953, 19.962], [7.853, 8.163, 24.586], [8.14, 6.288, 22.048], [9.003, 5.215, 23.573], [5.52, 2.062, 22.586], [0.912, 3.999, 18.481], [2.544, 2.222, 22.937], [4.723, 5.502, 22.164], [7.255, 1.866, 19.186], [2.159, 5.128, 23.416], [2.808, 0.104, 24.178], [8.312, 9.119, 22.104], [6.215, 3.984, 22.431], [7.439, 4.141, 20.826], [3.104, 9.478, 21.855], [2.229, 3.731, 20.586], [10.086, 6.875, 24.059], [4.002, 9.042, 23.648], [3.696, 5.56, 20.218], [3.531, 2.269, 19.675], [4.46, 3.762, 24.494], [5.321, 0.123, 24.139], [7.848, 3.402, 23.477], [9.858, 0.004, 19.716], [7.814, 7.062, 19.579], [9.189, 5.661, 20.256], [2.194, 2.18, 18.176], [9.214, 1.907, 23.356], [10.096, 2.055, 18.121], [0.035, 0.457, 23.966], [0.18, 5.863, 18.898], [4.217, 4.761, 16.781], [6.657, 0.222, 22.513], [7.834, 4.996, 16.235], [4.747, 8.974, 17.928], [2.706, 7.455, 23.874], [1.516, 0.326, 22.445], [9.976, 3.717, 20.009], [1.123, 6.933, 22.667], [5.628, 8.876, 22.246], [8.027, 4.562, 18.163], [10.387, 5.222, 22.021], [0.665, 8.902, 22.782], [0.112, 1.897, 21.838], [2.101, 0.781, 20.374], [7.121, 9.419, 19.022], [2.56, 1.47, 15.302], [5.965, 4.643, 15.578], [2.238, 9.855, 14.53], [1.032, 7.198, 17.17], [4.608, 0.495, 19.666], [7.017, 6.918, 16.828], [8.174, 8.233, 15.351], [9.044, 10.275, 14.779], [2.832, 4.94, 18.419], [8.878, 3.474, 15.394], [0.61, 4.663, 14.418], [9.422, 1.473, 15.766], [5.834, 5.359, 13.082], [4.565, 7.462, 19.972], [0.919, 0.397, 16.567], [4.528, 8.553, 15.323], [6.005, 0.415, 17.667], [4.361, 0.172, 12.162], [5.383, 5.483, 18.571], [10.188, 0.804, 10.904], [4.892, 2.768, 18.068], [4.863, 3.648, 20.528]]}, "structure_after_r2SCAN": {"cell_angstrom": [10.5, 10.5, 30.0], "elements": "O O O Si O O Si Si O O O O O O Si O O Si Si O O O Si O O Si Si Si Si O O O Si Si O O O O O O O O O Si O Si O O O O O O Si Si Si O Si O Si O Si O O Si O Si Si O O O O O O O Hf Hf O O O Hf O O O Hf O Hf Hf O O O O Hf O Hf O O Hf O Hf O Hf O O Hf O Hf O O O O O O Hf O O O O Hf Hf Hf O O O O O Hf O Hf O O O Hf Hf Hf O O Hf O Hf O O O O O O O Pa O O La O O Pa O O O La Pa La O O La Pa O O O O O", "tags": "010101000100110001111001111100000010100001110011001100111000000011110011212111122111122221111111211112222122122221112211222111121211211221221121111111111111111111111111", "positions_angstrom": [[1.491, 1.993, 9.036], [2.201, 4.317, 10.324], [9.067, 2.102, 5.531], [3.422, 9.581, 11.486], [9.126, 8.83, 7.688], [3.772, 5.657, 12.02], [10.117, 4.784, 8.412], [3.852, 3.66, 6.7], [1.049, 8.034, 7.755], [4.349, 8.665, 10.525], [8.272, 7.332, 5.688], [5.706, 0.946, 8.258], [7.304, 4.259, 11.708], [0.462, 10.184, 8.767], [5.2, 6.271, 7.314], [8.322, 10.027, 5.493], [3.523, 3.583, 8.26], [0.984, 0.646, 9.91], [2.469, 5.726, 11.086], [1.061, 5.909, 11.913], [8.647, 9.325, 12.082], [2.605, 4.09, 5.787], [10.39, 8.672, 8.691], [3.666, 2.195, 10.534], [9.126, 6.657, 11.945], [7.058, 2.7, 11.463], [8.674, 0.284, 11.337], [10.024, 5.298, 11.558], [1.323, 4.971, 6.162], [8.034, 4.657, 5.884], [4.728, 7.453, 6.308], [4.507, 6.543, 8.762], [7.152, 0.854, 9.009], [3.943, 8.838, 6.604], [2.423, 7.013, 10.057], [4.949, 4.838, 6.61], [9.967, 4.87, 9.998], [9.481, 3.463, 7.708], [6.614, 1.457, 5.812], [8.233, 0.871, 7.79], [0.058, 4.29, 5.422], [7.715, 10.306, 10.075], [8.983, 6.43, 15.064], [3.669, 7.776, 9.356], [1.112, 4.947, 7.79], [1.286, 8.006, 6.142], [7.079, 2.26, 9.888], [5.599, 2.539, 12.233], [4.82, 10.1, 6.177], [6.773, 6.34, 7.575], [9.873, 4.158, 12.621], [10.122, 8.106, 10.146], [9.26, 3.594, 6.091], [5.319, 1.043, 6.667], [2.71, 3.021, 9.524], [3.164, 2.154, 13.218], [4.17, 1.814, 12.026], [9.29, 6.03, 7.773], [9.034, 8.709, 6.064], [0.013, 8.662, 5.414], [8.076, 6.075, 6.691], [2.578, 8.879, 5.754], [1.52, 6.485, 5.665], [8.101, 0.973, 6.167], [2.981, 8.514, 12.659], [1.656, 8.641, 13.667], [9.71, 8.153, 11.711], [0.405, 8.629, 12.668], [3.565, 8.89, 8.183], [4.25, 2.17, 6.271], [2.161, 10.348, 10.77], [8.001, 1.514, 12.158], [6.487, 5.637, 23.651], [4.216, 0.711, 15.943], [3.775, 5.874, 23.751], [3.42, 9.396, 19.644], [7.335, 1.513, 16.405], [3.848, 6.77, 16.134], [6.344, 7.65, 14.003], [3.891, 1.971, 23.791], [7.799, 0.522, 23.793], [1.497, 7.44, 14.721], [0.461, 4.9, 16.569], [5.939, 7.687, 18.281], [2.93, 3.81, 15.458], [6.556, 7.564, 22.965], [0.992, 3.83, 22.182], [4.853, 7.587, 24.184], [10.072, 3.754, 23.77], [0.643, 2.398, 14.569], [9.369, 8.585, 16.941], [6.265, 3.91, 18.906], [9.901, 7.664, 20.53], [0.855, 0.619, 18.353], [7.844, 1.534, 21.442], [1.806, 9.29, 18.487], [9.149, 9.344, 23.586], [2.077, 6.759, 20.807], [8.598, 8.943, 19.919], [6.443, 9.578, 15.994], [8.905, 2.091, 19.765], [7.615, 8.322, 24.358], [7.902, 6.447, 21.82], [8.765, 5.374, 23.345], [5.282, 2.22, 22.358], [0.74, 4.132, 18.333], [2.305, 2.38, 22.709], [4.485, 5.661, 21.936], [7.1, 2.042, 18.942], [1.92, 5.286, 23.188], [2.569, 0.263, 23.95], [8.074, 9.278, 21.876], [5.977, 4.142, 22.203], [7.235, 4.306, 20.63], [2.87, 9.654, 21.623], [2.014, 3.884, 20.346], [9.848, 7.034, 23.831], [3.764, 9.201, 23.42], [3.504, 5.735, 20.004], [3.348, 2.439, 19.466], [4.222, 3.921, 24.266], [5.083, 0.282, 23.911], [7.61, 3.561, 23.249], [9.691, 0.154, 19.521], [7.585, 7.227, 19.368], [8.954, 5.806, 20.038], [2.073, 2.304, 17.908], [8.976, 2.066, 23.128], [9.959, 2.223, 17.933], [-0.203, 0.616, 23.738], [0.016, 5.983, 18.764], [4.128, 4.915, 16.596], [6.419, 0.381, 22.285], [7.79, 5.164, 16.109], [4.56, 9.188, 17.765], [2.468, 7.614, 23.646], [1.278, 0.484, 22.217], [9.783, 3.851, 19.843], [0.884, 7.091, 22.439], [5.389, 9.035, 22.018], [7.904, 4.743, 18.041], [10.15, 5.38, 21.8], [0.426, 9.06, 22.554], [-0.126, 2.045, 21.613], [1.891, 0.998, 20.152], [6.891, 9.6, 18.852], [2.462, 1.623, 15.218], [5.932, 4.749, 15.455], [2.155, 9.997, 14.422], [0.827, 7.382, 17.113], [4.442, 0.687, 19.522], [6.938, 7.049, 16.659], [8.066, 8.397, 15.25], [8.943, 10.375, 14.704], [2.689, 5.082, 18.2], [8.79, 3.631, 15.264], [0.696, 4.842, 14.334], [9.322, 1.657, 15.601], [5.858, 5.497, 12.963], [4.378, 7.607, 19.737], [0.757, 0.56, 16.376], [4.438, 8.714, 15.091], [5.85, 0.616, 17.512], [4.421, 0.193, 12.098], [5.247, 5.64, 18.375], [10.18, 0.79, 10.914], [4.757, 2.908, 17.857], [4.675, 3.81, 20.312]]}, "run_times": ["melt and quench of 2 cells with the learned potential PET-MAD, 64 runs (168 atoms): 1,933 to 6,230 s each on 4 vCPUs (AMD EPYC, Intel Xeon).", "r²SCAN relaxation, 128 runs (168 atoms): 371 to 2,107 s each on 16 vCPUs (AMD EPYC, Intel Xeon).", "HSE06 single point, 4 runs (168 atoms): 621 to 896 s each on 16 vCPUs (AMD EPYC, Intel Xeon)."]}